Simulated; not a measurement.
{"formula": "ZrSe2", "space_group": "P2_1/m", "property": "relaxed structure and formation energy", "method": {"name": "r²SCAN", "program": "dft", "known_error": "On compounds other than oxides and halides in our tests, it missed measured formation enthalpies by 0.06 eV per atom and volumes by 1.6% on average. Its competing phases and elements may have used any of our builds. Put on one zero, their energies agreed within 0.13 meV per atom in nine of ten, but about one magnetic run in fifty ended in another state."}, "notes": ["A learned potential took the relaxation's first steps, and DFT finished it. No distortion of lower symmetry was looked for, except any that an order of spins or orbitals brings, so the crystal may be unstable against one.", "The hull is built from a list of measured and predicted phases of these elements, in the same method. Most of those were relaxed by a learned potential and then loosely by DFT, which in a few left the potential's cell as it was.", "In our tests the cohesive energies of 22 transition metals missed by 0.4 eV per atom on average, and a compound carries its elements' errors in proportion.", "A label such as Se1 counts that element's sites, in the structure's order.", "The formation energy is relative to ω-Zr (lower in r²SCAN than its usual form) and trigonal Se."], "values": {"formation_energy_eV_per_atom": -1.505, "energy_above_hull_meV_per_atom": 72, "cohesive_energy_eV_per_atom": 5.09, "band_gap_eV": 0.9, "gap_is_direct": false, "least_direct_gap_eV": 1.22, "density_g_per_cm3": 5.84, "volume_Å3_per_atom": 23.64, "magnetic_order": "none", "dimensions_of_bonding": 3, "is_polar": false, "nearest_neighbours_Å": {"Zr–Se": 2.68}, "neighbours": {"Zr": "7 Se at 2.68 to 3.03 Å", "Se1": "4 Zr (1 at 2.76, 2 at 2.79 and 1 at 3.03 Å)", "Se2": "3 Zr (1 at 2.68 and 2 at 2.69 Å)"}, "shortest_distances_of_other_pairs_Å": {"Zr–Zr": 3.97}, "lowest_mixture_of_other_formulas": [{"formula": "Zr2Se3", "space_group": "Cc", "share_of_atoms": 0.556, "formation_energy_eV_per_atom": -1.59, "structure_is_by_analogy": true}, {"formula": "ZrSe3", "space_group": "P2_1/m", "share_of_atoms": 0.444, "formation_energy_eV_per_atom": -1.234, "structure_is_from": "the Materials Project"}], "energy_above_that_mixture_meV_per_atom": -73}, "measured": ["Measured on ZrSe2 (P-3m1): band gap 1.18 eV.", "Measured on ZrSe2 (1T, P-3m1): band gap 1.1 eV.", "Measured on ZrSe2 (P-3m1): cohesive energy 5.09 eV per atom (heats of formation).", "Measured on ZrSe2 (hexagonal, P-3m1): density 5.48 g/cm³.", "Measured on ZrSe2 (P-3m1): density 5.47 g/cm³.", "Measured on ZrSe2 (P-3m1): smallest direct gap 1.61 eV."], "structure": {"cell": {"a": 5.414, "b": 3.97, "c": 6.935, "beta": 107.93}, "sites": [["Zr", "2e", 0.1346, 0.25, 0.2737], ["Se", "2e", 0.7232, 0.25, 0.4308], ["Se", "2e", 0.7281, 0.25, 0.9352]], "relaxed_in": "r²SCAN", "before_relaxation": {"source": "a calculated one from the Alexandria database", "space_group": "P2_1/m", "cell": {"a": 5.436, "b": 3.971, "c": 6.966, "beta": 107.91}, "sites": [["Zr", "2e", 0.133, 0.25, 0.2729], ["Se", "2e", 0.7214, 0.25, 0.4303], ["Se", "2e", 0.7246, 0.25, 0.9355]]}}, "notes_on_the_results": {"notes": ["Through its 7 Se, Zr shares edges with 8 Zr, and corners with 2 Zr.", "The crystal lies 72 meV per atom above another structure of this formula, one from the Materials Project in space group P-3m1. That structure has a formation energy of −1.577 eV per atom and 26.9 Å³ per atom, and is listed with 3 atoms in its primitive cell. On its own mesh of k-points, that structure's gap is 0.8 eV in r²SCAN (a full calculation, which looks between those k-points, may find it up to 1 eV narrower, or closed). The Materials Project or the COD lists a sample in that space group.", "No moments survive from a start with parallel spins.", "The band gap is indirect, from Γ to the zone-boundary point k = (0.5, 0, 0). The least direct gap lies at a point near k = (0.4, 0, −0.03). Here k is in the reciprocal axes of the conventional cell.", "At its size, the gap in r²SCAN is typically 20 to 40% too narrow, by our tests, and can be under half the real one."]}, "run_times": {"relaxation_and_ground_state": ["The learned potential PET-MAD, first guess at the structure, which DFT may not use (6 atoms): 12 s on 4 vCPUs (Intel Xeon).", "r²SCAN single point, 3 runs (6 atoms): from 8 s (270 k-points) to 10 s (288 k-points) on 4 vCPUs (AMD EPYC), summing to 28 s.", "r²SCAN relaxation (6 atoms, 120 k-points, 6 steps): 16 s on 4 vCPUs (AMD EPYC).", "r²SCAN single point with band energies (6 atoms, 168 k-points, bands at 262 k-points): 10 s on 16 vCPUs (AMD EPYC).", "r²SCAN single point with band energies, 2 runs (6 atoms, 168 k-points): 8 s (bands at 21 k-points) and 10 s (bands at 10 k-points) on 4 vCPUs (AMD EPYC).", "Together these used 7.6 vCPU-minutes."]}}